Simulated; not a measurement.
{"formula": "RbAuSiS3", "space_group": "C2/m", "property": "spin–orbit splittings at the band edges", "method": {"name": "r²SCAN with spin–orbit coupling", "program": "dft", "known_error": "In our tests on 11 semiconductors with no atom heavier than tellurium, r²SCAN's split-off energies were typically 5% under the measured ones (in Carrier and Wei, arXiv:cond-mat/0403409), while its gaps are usually too narrow, and its spin splittings have had only one test against measurement (Sakano et al., arXiv:1205.3005)."}, "notes": ["The bands, and so the gap, were made self-consistent with spin–orbit coupling, with no atom moved.", "The crystal has an inversion, which with time reversal keeps every level twofold, so no band's spins are split.", "Coordinates of k are in the reciprocal axes of the conventional cell.", "The remaining notes are on the crystal's structure and ground state.", "The gap in r²SCAN+rVV10 is typically 20 to 30% too narrow, by our tests."], "structure": {"cell": {"a": 12.617, "b": 7.046, "c": 7.78, "beta": 111.34}, "sites": [["Rb", "4i", 0.1528, 0, 0.729], ["Au", "4g", 0, 0.2465, 0], ["Si", "4i", 0.4356, 0, 0.6163], ["S", "4i", 0.3823, 0, 0.317], ["S", "8j", 0.1195, 0.244, 0.3051]], "relaxed_in": "r²SCAN+rVV10", "starting_structure": "a calculated one from the Alexandria database"}, "values": {"r²SCAN_gap_without_the_coupling_eV": 2.12, "r²SCAN_gap_with_the_coupling_eV": 2.04, "valence_top_at": "Γ", "conduction_bottom_at": "zone-boundary point k = (0, 0, 0.5)", "valence_spin_splitting_meV": 0, "valence_spin_splitting_coefficient_α_eV_Å": 0, "conduction_spin_splitting_meV": 0, "conduction_spin_splitting_coefficient_α_eV_Å": 0}, "ground_state": {"method": "r²SCAN+rVV10", "program": "dft", "energy_above_hull_meV_per_atom": 15, "magnetic_order": "none"}, "notes_on_the_results": {"notes": ["Without the coupling, neither edge is a threefold level that lies clear of the other bands, so no split-off energy is given."]}, "run_times": {"this_property": ["r²SCAN single point, 2 runs (12 atoms): 13 s (30 k-points) and 26 s (135 k-points) on 4 vCPUs (Intel Xeon).", "r²SCAN single point with band energies (12 atoms, 30 k-points, bands at 75 k-points): 12 s on 16 vCPUs (Intel Xeon).", "r²SCAN single point with band energies, 2 runs (12 atoms, 30 k-points): 12 s (bands at 11 k-points) and 17 s (bands at 22 k-points) on 4 vCPUs (Intel Xeon).", "r²SCAN+SOC single point with band energies (12 atoms, 30 k-points, with a search for the band edges over many further k-points): 20 s on 16 vCPUs (Intel Xeon).", "Together these used 13 vCPU-minutes."]}}